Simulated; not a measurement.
{"formula": "Pd7Pt2", "space_group": "P-31m", "property": "optical response and colour of a metal", "method": {"name": "r²SCAN", "program": "dft", "known_error": "In our tests on 21 metals, its reflectance near 633 nm missed the measured one by 4 percentage points in the median, but by 19 to 28 in copper, TiN and AuAl₂, and in an earlier test by 38 in VN."}, "notes": ["The spectrum is that of independent particles, without local fields or spin–orbit coupling. The free electrons' damping isn't calculated, but taken as 0.1 eV. The transitions between bands are smeared by 0.1 eV, and their lifetimes, which would smooth peaks and dips, are left out.", "A reflectance is a flat surface's at normal incidence, and the colour is that of its mirror reflection in daylight. They and ε are means over polarisations. The film is free-standing and has that mean ε, and the sunlight is AM1.5G. The sphere is far smaller than the wavelength, and a value for a range is a mean over photon energy.", "These are the figures of the magnetic order that is given, and can change much with that order. The plasma energy and colour can be far off if the moments are false.", "The lowest plasmon is taken as the first energy at which ε₁ rises through zero with an ε₂ under 2, or under 5 if that zero is sharp.", "The remaining notes are on the crystal's structure and ground state.", "The magnetic orders were compared without spin–orbit coupling, which is strong on Pt, and can change which is lowest."], "caution": "The crystal's structure or ground state is in some doubt; see the notes after the results.", "structure": {"cell": {"a": 4.792, "c": 6.803}, "sites": [["Pd", "1a", 0, 0, 0], ["Pd", "6k", 0.3338, 0, 0.3342], ["Pt", "2c", "1/3", "2/3", 0]], "relaxed_in": "r²SCAN", "starting_structure": "a calculated one from the Alexandria database"}, "values": {"unscreened_plasma_energy_of_free_electrons_eV": 6.51, "polarisation_of_plasmon_and_onset": "none, as they are those of the mean ε", "lowest_plasmon_eV": null, "interband_onset_eV": null, "reflectance_percent": {"450 nm": 69, "550 nm": 72, "633 nm": 75, "650 nm": 76}, "permittivity_at_633_nm": {"ε1": -19, "ε2": 19}, "interband_ε2": {"0.5 eV": 77, "0.75 eV": 56, "1 eV": 43, "1.25 eV": 36, "1.5 eV": 30, "2 eV": 18, "3 eV": 9.7, "5 eV": 4.6}, "plasmonic_quality_−ε1/ε2_at_633_nm": 0.99, "colour_CIELAB": {"L*": 88, "a*": 1, "b*": 3, "C*": 3}, "sunlight_absorbed_by_an_opaque_piece_percent": 23, "daylight_through_a_10_nm_film_percent": 21, "width_of_hyperbolic_range_eV": 0.0, "absorption_of_a_small_sphere_in_water_um2_per_um3": {"400 to 700 nm": 13, "700 to 1350 nm": 2.6}, "mean_interband_ε2_from_800_to_2500_nm": 46}, "ground_state": {"method": "r²SCAN", "program": "dft", "energy_above_hull_meV_per_atom": 7, "magnetic_order": "ferromagnetic"}, "notes_on_the_results": {"notes": ["The mean ε₁ first rises through zero at 7.49 eV, but with an ε₂ of 2.2 that is too damped to count as a plasmon. With such a loss a zero counts only if its width is under a fifth of its energy, and this one's width is 4.68 eV. The mean ε has no plasmon up to 24 eV.", "The mean ε₂ of the transitions between bands is already over 1 at 0.3 eV, the lowest energy that is looked at, so no onset is given.", "The absorption of a small sphere of it in water has no strong, clear peak between 0.5 and 5 eV, but rises to 111 μm² per μm³ by 5 eV. The sphere's plasmon needs ε₁ near −3.5 and a small ε₂.", "From 7.41 eV to 7.51 eV, ε₁ is negative for one polarisation and positive for another. But to count as hyperbolic it has to be larger in size than ε₂ in both, and no such range is 0.05 eV wide. Within that stretch it comes nearest at 7.47 eV, where ε is −0.05 + 2.1i across c and 0.05 + 2.2i along c.", "The remaining notes are on the crystal's structure and ground state.", "DFT often gives a metal weak moments that the real one lacks, so this one's may not be real.", "Spin–orbit coupling takes the ground state's largest spin moment from 0.42 to 0.24 μB."]}, "run_times": {"this_property": ["r²SCAN single point with independent-particle optics (9 atoms, 648 k-points, 174 bands, k·p interpolation between the k-points, spin-polarised): 1.8 min on 16 vCPUs (AMD EPYC)."]}}